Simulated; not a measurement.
{"formula": "Li2PuAt6", "space_group": "P-31m", "property": "magnetic ground state among collinear orders", "method": {"name": "r²SCAN+rVV10", "program": "dft", "known_error": "On compounds of Ce, Yb and the actinides in our tests, it told rightly whether a magnet has a net moment or is an antiferromagnet in 29 of 41, and gave moments to 30 of 43 that have no magnetic order."}, "notes": ["The moments are spins alone, and a site's is that within a sphere whose radius is about 0.4 of its atom's shortest bond.", "The values with spin–orbit coupling rest on a further run, with no atom moved and the spins started along c. All the others leave it out. A small change in an actinide's spin doesn't show that the coupling matters little.", "Nearly all the compounds of At from which the hull is built are copies of like elements' compounds, so a missing competing phase is likelier than usual.", "Spin–orbit coupling, left out unless a result names it, is strong in At. In our r²SCAN tests it raised four astatides' formation energies by 0.2 eV per At atom, lowered KAtF₄'s by as much, and narrowed the astatides' gaps by up to 0.9 eV.", "A partly filled 5f shell has several states in r²SCAN, and a calculation can end in one that is up to 0.1 eV per atom above the lowest, with another gap and another ranking of the magnetic orders.", "The moments on plutonium are the spins alone, without the orbital moment, which opposes the spin and is usually as large or larger. The real moments on plutonium, and their order, may be quite different, or they may vanish. With five 5f electrons plutonium's real moment is about 1 μB at most, and with six it is zero, so a larger spin here doesn't mean a larger real moment.", "The fillings of the 5f orbitals in these states weren't compared, so some of the difference between them may not be a coupling of the spins.", "The ground state's band edges weren't searched for again with spin–orbit coupling, so its gap with that may be too wide. The ground state's two gaps alone don't show whether spin–orbit coupling has inverted the bands.", "With spin–orbit coupling a gap in r²SCAN+rVV10 is usually too narrow, unless the bands are inverted, so it needn't be nearer the real one than the gap without."], "caution": "Some of these results are doubtful; see the notes after them.", "values": {"magnetic_order": "antiferromagnetic", "kind_of_order_is_decided_in_this_method": true, "net_moment_μB_per_formula_unit": 0.0, "site_moments_μB": {"Pu": [4.53, -4.53], "At": [0.07, -0.07]}, "with_spin_orbit": {"sizes_of_spin_moments_μB": {"Pu": 4.44}}, "without_it_on_the_same_k_points": {"sizes_of_spin_moments_μB": {"Pu": 4.53}}, "list_of_orders": [{"order": "the ground state's order (spins opposed in none of the Pu–Pu pairs at 7.08 Å and 2/3 at 7.53 Å)", "energy_meV_per_magnetic_atom": -157}, {"order": "spins opposed in all of the Pu–Pu pairs at 7.08 Å and 2/3 at 7.53 Å", "energy_meV_per_magnetic_atom": -149}, {"order": "spins opposed in all of the Pu–Pu pairs at 7.08 Å and none at 7.53 Å", "energy_meV_per_magnetic_atom": -12.3}, {"order": "parallel spins", "energy_meV_per_magnetic_atom": 0}]}, "structure": {"cell": {"a": 7.525, "c": 7.065}, "sites": [["Li", "2c", "1/3", "2/3", 0], ["Pu", "1a", 0, 0, 0], ["At", "6k", 0.3359, 0, 0.2541]], "relaxed_in": "r²SCAN+rVV10", "starting_structure": "a guess, made by putting other elements into a structure that a learned potential had relaxed, and scaling its cell"}, "ground_state": {"method": "r²SCAN+rVV10", "program": "dft", "energy_above_hull_meV_per_atom": 18}, "notes_on_the_results": {"notes": ["By their coarse meshes of k-points, the list's energies can be several meV off.", "Spins are parallel out to 7.06 Å, and opposed in 2/3 of the Pu–Pu pairs at 7.52 Å and in 2/3 at 10.32 Å. The spins form alternating (100) layers, 6.5 Å apart. With its spins parallel, the net moment is 4.00 μB per formula unit, which counts the spin outside the spheres too.", "This is the lowest state found from eight collinear starts. The list's distances and energies, per Pu, are from rougher runs with fewer k-points, on the structure relaxed from parallel spins. With the two compared states relaxed and with the full k-points, this state lies 154 meV per Pu below parallel spins.", "In its magnetic order, a distortion strains the crystal by up to 0.8% and shifts atoms by up to 0.02 Å, which is averaged out in the structure that is given.", "In r²SCAN+rVV10, a gap as narrow as this crystal's is often half the real one, or less."]}}